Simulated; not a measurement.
{"material": "amorphous Al₂Zn₂O₅ on GaN", "family": "amorphous insulators on GaN and silicon carbide", "design": {"channel": "GaN", "host": "Zn", "guest": "Al", "share": 0.5, "nitrogen": 0}, "what": "one cell of amorphous Al₂Zn₂O₅", "formula": "Al30Zn30O75", "method": "Quenched from the melt with the learned potential PET-MAD, which also gave the vibrations, and relaxed with its cell in r²SCAN (our DFT code). The gap with vibrations is from one snapshot, so its difference from the gap at rest is noisy. A gap is at Γ. It passes over one filled level for every 20 anions, and up to as many empty ones that are spread over fewer than ten atoms. The optical permittivity is from r²SCAN in VASP.", "check_against_measurements": {"summary": "Barriers for holes were compared with 18 photoemission values from three groups, mostly of simple oxides on GaN. A change of insulator within one group's values was 0.63 eV off, against 1.03 eV for predicting no change, but among the metal oxides alone it was hardly better than predicting no change. Barriers for electrons failed the same check (1.6 eV off, no better than no change), and oxynitrides, the interface's own dipole and the other properties are unchecked.", "properties": {"barrier for holes": {"bar": "missed, with an error in a change of 0.63 eV, where 0.5 was allowed and predicting no change gives 1.03", "least_change_taken_as_resolved": "0.65 eV"}}, "failed": {"barrier for electrons": "an error in a change of 1.63 eV, against a bar of 0.50 and 1.60 for predicting no change"}}, "known_limit": "Against 12 measured cases on GaN and SiC, ten of this method's conduction edges were within about 0.8 eV, as often high as low. MgO's was about 3 eV too low, and that of an oxide of Al and Ti 1.5 eV too high. So a change in the barrier for electrons between insulators was no better than predicting none.", "caveats": ["By our own rule, a cell is partly crystallised if its cations' strongest Bragg peak is over half a perfect crystal's. Glassy ones have 0.15 to 0.4 of it, and some lie between.", "The hybrid's gaps of these glasses can miss those of real films by about 2 eV either way. Silica's is 9.9 eV against a measured 8.9 (Afanas'ev and Stesmans, 2000), and MgO's barriers on GaN are 2.3 eV for holes and 0.1 for electrons, against a measured 1.2 and 2.8 (Supardan and colleagues, 2019)."], "quench_ps": 14.4, "partly_crystallised": false, "density_g_cm3": 3.857, "optical_permittivity_zz": 2.993, "gap_ev": {"r2scan": 2.753, "hse06": 4.0, "dielectric_dependent_pbe0": 5.582, "dielectric_dependent_pbe0_with_vibrations": 5.345}, "cations": {"Al": {"anions_around": 4.1, "median_bond_angstrom": 1.767}, "Zn": {"anions_around": 4.033, "median_bond_angstrom": 1.99}}, "largest_force_left_ev_angstrom": 0.049, "structure_from_learned_potential": {"lattice_angstrom": [[11.971, 0.0, 0.0], [0.0, 11.971, 0.0], [0.0, 0.0, 11.971]], "sites_fractional": [["O", 0.52, 0.7912, 0.9562], ["O", 0.2979, 0.8558, 0.8968], ["Zn", 0.4932, 0.648, 0.0612], ["O", 0.484, 0.4621, 0.5567], ["O", 0.0838, 0.159, 0.6506], ["Zn", 0.6488, 0.8257, 0.8587], ["O", 0.5235, 0.6283, 0.3856], ["Al", 0.161, 0.8272, 0.9592], ["Al", 0.6202, 0.476, 0.1467], ["O", 0.1637, 0.9262, 0.6945], ["O", 0.1093, 0.5812, 0.2624], ["Al", 0.7895, 0.6612, 0.1427], ["Al", 0.8674, 0.1533, 0.8474], ["Zn", 0.9945, 0.2456, 0.0589], ["O", 0.6926, 0.6704, 0.832], ["O", 0.6403, 0.6287, 0.1553], ["Zn", 0.0531, 0.2629, 0.7768], ["Zn", 0.5178, 0.9464, 0.4371], ["O", 0.1542, 0.3461, 0.246], ["Al", 0.5812, 0.5353, 0.4788], ["O", 0.9196, 0.6223, 0.7892], ["O", 0.408, 0.2463, 0.6859], ["Zn", 0.2344, 0.9817, 0.1236], ["O", 0.286, 0.4895, 0.6498], ["Al", 0.7954, 0.5168, 0.5322], ["O", 0.408, 0.566, 0.1901], ["O", 0.4239, 0.7117, 0.7354], ["O", 0.1368, 0.7012, 0.6239], ["O", 0.6629, 0.2531, 0.6507], ["Al", 0.3887, 0.8663, 0.2744], ["O", 0.0277, 0.1647, 0.1896], ["O", 0.5336, 0.8651, 0.2975], ["O", 0.1424, 0.9213, 0.4658], ["Al", 0.8496, 0.4623, 0.0023], ["O", 0.5931, 0.4036, 0.2679], ["O", 0.279, 0.0907, 0.5613], ["Al", 0.2443, 0.0237, 0.4312], ["Zn", 0.4719, 0.2883, 0.3208], ["Al", 0.6935, 0.3332, 0.3489], ["Zn", 0.0647, 0.6934, 0.763], ["O", 0.9697, 0.249, 0.4718], ["Zn", 0.1091, 0.4632, 0.1424], ["O", 0.9673, 0.4078, 0.0789], ["Zn", 0.6276, 0.0811, 0.9192], ["Al", 0.3239, 0.2432, 0.8074], ["O", 0.2514, 0.1387, 0.1325], ["Zn", 0.1768, 0.7262, 0.211], ["Al", 0.7809, 0.9067, 0.0562], ["Al", 0.1804, 0.8353, 0.5849], ["O", 0.2475, 0.468, 0.0543], ["Zn", 0.8657, 0.4227, 0.2194], ["O", 0.8907, 0.0005, 0.0444], ["Zn", 0.0118, 0.0007, 0.1468], ["Zn", 0.1326, 0.221, 0.496], ["Al", 0.2362, 0.5895, 0.9725], ["O", 0.3223, 0.7997, 0.5573], ["Al", 0.3556, 0.9891, 0.854], ["O", 0.823, 0.2936, 0.2957], ["O", 0.6989, 0.4455, 0.4491], ["O", 0.8894, 0.019, 0.7916], ["Zn", 0.9138, 0.1603, 0.5949], ["O", 0.5128, 0.4624, 0.0444], ["O", 0.7983, 0.4564, 0.6654], ["O", 0.4272, 0.9421, 0.7344], ["O", 0.6539, 0.9769, 0.0412], ["O", 0.3202, 0.5196, 0.409], ["Zn", 0.5371, 0.3473, 0.6533], ["Zn", 0.5256, 0.3799, 0.9117], ["Al", 0.389, 0.6162, 0.3255], ["Al", 0.9119, 0.4817, 0.7564], ["O", 0.8034, 0.8266, 0.932], ["O", 0.7827, 0.8275, 0.6521], ["Zn", 0.1803, 0.4617, 0.3532], ["Al", 0.3333, 0.4227, 0.5212], ["O", 0.1808, 0.707, 0.0453], ["O", 0.614, 0.22, 0.3895], ["O", 0.844, 0.6123, 0.0113], ["O", 0.37, 0.9002, 0.135], ["O", 0.1778, 0.3769, 0.4972], ["Zn", 0.0182, 0.4062, 0.5289], ["Al", 0.4011, 0.1757, 0.5567], ["O", 0.9757, 0.7784, 0.3696], ["O", 0.7885, 0.0575, 0.581], ["O", 0.044, 0.7991, 0.8774], ["O", 0.7427, 0.4236, 0.0909], ["Zn", 0.503, 0.9282, 0.0565], ["Al", 0.6941, 0.7743, 0.5525], ["Al", 0.7905, 0.964, 0.6964], ["Zn", 0.5575, 0.0208, 0.6796], ["O", 0.7288, 0.2007, 0.8767], ["O", 0.5143, 0.0795, 0.5403], ["O", 0.4049, 0.2802, 0.9225], ["Zn", 0.9718, 0.6228, 0.35], ["Zn", 0.8377, 0.8581, 0.3265], ["O", 0.317, 0.7415, 0.3015], ["O", 0.0383, 0.432, 0.6994], ["Al", 0.8297, 0.6902, 0.8837], ["O", 0.9899, 0.1973, 0.9138], ["Zn", 0.9287, 0.1701, 0.3296], ["O", 0.8791, 0.2476, 0.7294], ["O", 0.3747, 0.6269, 0.9474], ["Zn", 0.6205, 0.7322, 0.3016], ["Zn", 0.6723, 0.1561, 0.5231], ["O", 0.384, 0.2865, 0.4623], ["O", 0.9283, 0.5291, 0.4796], ["O", 0.132, 0.8941, 0.2315], ["O", 0.7278, 0.7832, 0.4112], ["Zn", 0.6654, 0.5556, 0.7356], ["O", 0.6177, 0.4105, 0.7911], ["Al", 0.4031, 0.7487, 0.8753], ["O", 0.1693, 0.57, 0.8426], ["Zn", 0.9668, 0.9361, 0.9091], ["Al", 0.743, 0.3141, 0.7629], ["O", 0.8432, 0.4135, 0.867], ["O", 0.9378, 0.9973, 0.3209], ["Al", 0.0491, 0.9001, 0.3529], ["Zn", 0.2938, 0.6477, 0.6379], ["O", 0.56, 0.8441, 0.5683], ["O", 0.3632, 0.975, 0.3703], ["O", 0.2708, 0.1023, 0.8048], ["O", 0.4508, 0.053, 0.9498], ["O", 0.6634, 0.9756, 0.7842], ["O", 0.2048, 0.3259, 0.8002], ["O", 0.119, 0.9559, 0.0134], ["O", 0.8553, 0.5794, 0.2436], ["O", 0.3992, 0.3067, 0.1781], ["Al", 0.1897, 0.064, 0.6836], ["Al", 0.379, 0.4396, 0.1195], ["O", 0.1773, 0.1339, 0.3638], ["Al", 0.1679, 0.2029, 0.2332], ["Al", 0.1804, 0.4596, 0.7465], ["Al", 0.4347, 0.8252, 0.6439], ["O", 0.68, 0.6191, 0.5674], ["Zn", 0.3788, 0.1923, 0.0562], ["O", 0.7919, 0.8075, 0.1674]]}, "structure_after_r2scan": {"lattice_angstrom": [[12.046, 0.162, 0.146], [0.162, 11.787, -0.076], [0.146, -0.076, 12.045]], "sites_fractional": [["O", 0.5198, 0.789, 0.9568], ["O", 0.3003, 0.855, 0.8966], ["Zn", 0.4941, 0.6491, 0.0614], ["O", 0.4796, 0.4637, 0.5542], ["O", 0.0839, 0.1591, 0.6519], ["Zn", 0.6488, 0.83, 0.8613], ["O", 0.5216, 0.6286, 0.387], ["Al", 0.1635, 0.8304, 0.9603], ["Al", 0.6237, 0.4737, 0.1462], ["O", 0.1663, 0.9249, 0.6939], ["O", 0.1097, 0.5829, 0.2605], ["Al", 0.7895, 0.6621, 0.144], ["Al", 0.8606, 0.1573, 0.8452], ["Zn", 0.9937, 0.2371, 0.0593], ["O", 0.6924, 0.6711, 0.8353], ["O", 0.642, 0.6285, 0.1558], ["Zn", 0.0496, 0.263, 0.7792], ["Zn", 0.5185, 0.946, 0.4333], ["O", 0.1497, 0.3461, 0.2479], ["Al", 0.5789, 0.5347, 0.479], ["O", 0.9208, 0.627, 0.7901], ["O", 0.4068, 0.2458, 0.6844], ["Zn", 0.2363, 0.9807, 0.1269], ["O", 0.2844, 0.4832, 0.6508], ["Al", 0.7924, 0.5136, 0.5312], ["O", 0.4114, 0.5685, 0.1903], ["O", 0.4289, 0.7054, 0.7349], ["O", 0.1395, 0.697, 0.6261], ["O", 0.6644, 0.2601, 0.6435], ["Al", 0.3908, 0.866, 0.2741], ["O", 0.0292, 0.1621, 0.1904], ["O", 0.5345, 0.8633, 0.2947], ["O", 0.1439, 0.9181, 0.4669], ["Al", 0.8536, 0.4597, 0.002], ["O", 0.595, 0.4031, 0.2677], ["O", 0.2801, 0.0895, 0.5612], ["Al", 0.2428, 0.0223, 0.4326], ["Zn", 0.4757, 0.2863, 0.3183], ["Al", 0.6939, 0.3305, 0.3472], ["Zn", 0.0655, 0.6955, 0.7656], ["O", 0.9695, 0.2513, 0.4745], ["Zn", 0.1103, 0.4611, 0.1406], ["O", 0.9716, 0.4057, 0.0763], ["Zn", 0.6231, 0.0859, 0.916], ["Al", 0.3229, 0.2445, 0.8075], ["O", 0.2557, 0.1393, 0.1367], ["Zn", 0.1798, 0.7265, 0.2112], ["Al", 0.7787, 0.9103, 0.0585], ["Al", 0.1821, 0.8311, 0.5845], ["O", 0.2528, 0.4683, 0.057], ["Zn", 0.8689, 0.4221, 0.2186], ["O", 0.8901, 0.0006, 0.0492], ["Zn", 0.0119, 0.9955, 0.1479], ["Zn", 0.1306, 0.2218, 0.4999], ["Al", 0.2401, 0.5881, 0.9722], ["O", 0.325, 0.7925, 0.559], ["Al", 0.3563, 0.9891, 0.8546], ["O", 0.8258, 0.2936, 0.2953], ["O", 0.698, 0.4428, 0.4494], ["O", 0.8833, 0.0183, 0.7925], ["Zn", 0.9129, 0.1607, 0.594], ["O", 0.5191, 0.4607, 0.0452], ["O", 0.798, 0.4586, 0.6654], ["O", 0.4282, 0.9388, 0.7348], ["O", 0.6514, 0.982, 0.039], ["O", 0.3201, 0.5185, 0.4067], ["Zn", 0.5321, 0.3497, 0.6531], ["Zn", 0.5233, 0.3821, 0.9081], ["Al", 0.3898, 0.6166, 0.327], ["Al", 0.9089, 0.4851, 0.7551], ["O", 0.8025, 0.8288, 0.9334], ["O", 0.7821, 0.8259, 0.6479], ["Zn", 0.1816, 0.4635, 0.3516], ["Al", 0.3313, 0.4215, 0.5183], ["O", 0.1839, 0.7092, 0.0454], ["O", 0.6175, 0.2148, 0.3854], ["O", 0.8443, 0.612, 0.0126], ["O", 0.3729, 0.8979, 0.136], ["O", 0.1773, 0.3784, 0.4955], ["Zn", 0.0194, 0.4113, 0.5297], ["Al", 0.4012, 0.1736, 0.5552], ["O", 0.9742, 0.7807, 0.3735], ["O", 0.7907, 0.0568, 0.5805], ["O", 0.0494, 0.8047, 0.8798], ["O", 0.7493, 0.4201, 0.0933], ["Zn", 0.5032, 0.9312, 0.0563], ["Al", 0.6943, 0.7747, 0.5503], ["Al", 0.7898, 0.9637, 0.6953], ["Zn", 0.5583, 0.0094, 0.6726], ["O", 0.7207, 0.2068, 0.8718], ["O", 0.5173, 0.0777, 0.5381], ["O", 0.4026, 0.284, 0.9201], ["Zn", 0.9699, 0.6234, 0.3488], ["Zn", 0.8372, 0.8603, 0.3272], ["O", 0.3167, 0.7439, 0.3033], ["O", 0.0376, 0.433, 0.7008], ["Al", 0.8261, 0.6885, 0.8869], ["O", 0.9807, 0.1968, 0.9127], ["Zn", 0.9302, 0.1707, 0.3328], ["O", 0.8761, 0.2488, 0.7285], ["O", 0.3786, 0.6217, 0.9457], ["Zn", 0.622, 0.7275, 0.3024], ["Zn", 0.6735, 0.1554, 0.5209], ["O", 0.3854, 0.2837, 0.4605], ["O", 0.9244, 0.5305, 0.4782], ["O", 0.1312, 0.894, 0.2342], ["O", 0.7262, 0.7837, 0.4092], ["Zn", 0.6584, 0.5631, 0.7327], ["O", 0.6127, 0.4168, 0.7865], ["Al", 0.4071, 0.7449, 0.8753], ["O", 0.1715, 0.5704, 0.8454], ["Zn", 0.9602, 0.9364, 0.9097], ["Al", 0.7395, 0.32, 0.7559], ["O", 0.8409, 0.4183, 0.8654], ["O", 0.9365, 0.9994, 0.3259], ["Al", 0.0487, 0.9011, 0.3572], ["Zn", 0.2973, 0.6429, 0.6428], ["O", 0.5596, 0.8447, 0.5687], ["O", 0.3643, 0.977, 0.3705], ["O", 0.271, 0.1025, 0.8044], ["O", 0.4488, 0.0544, 0.9487], ["O", 0.6608, 0.9765, 0.7822], ["O", 0.1999, 0.3246, 0.8037], ["O", 0.1231, 0.9607, 0.019], ["O", 0.8541, 0.5816, 0.245], ["O", 0.4056, 0.3066, 0.1768], ["Al", 0.1918, 0.064, 0.6846], ["Al", 0.3842, 0.4409, 0.1193], ["O", 0.1732, 0.1317, 0.3656], ["Al", 0.1651, 0.201, 0.2359], ["Al", 0.1772, 0.4586, 0.7475], ["Al", 0.4346, 0.8201, 0.6438], ["O", 0.6754, 0.6194, 0.5667], ["Zn", 0.3785, 0.1941, 0.0547], ["O", 0.7903, 0.8107, 0.1686]]}, "run_times": ["r²SCAN and HSE06 on the channel's crystal in our DFT code (4 atoms): 11 s on 16 vCPUs (Intel Xeon).", "melt, quench and vibrations of the glass with PET-MAD, 6 runs (135 atoms): 1,698 to 4,208 s each on 4 vCPUs (AMD EPYC, Intel Xeon).", "r²SCAN relaxation of the glass in our DFT code, 6 runs (135 atoms): 118 to 865 s each on 16 vCPUs (AMD EPYC, Intel Xeon).", "levels of the glass in our DFT code, once with HSE06 and twice with dielectric-dependent PBE0, 6 runs (135 atoms): 339 to 530 s each on 16 vCPUs (AMD EPYC).", "melt and quench of the insulator on the channel with PET-MAD, 10 runs (312 atoms): 685 to 1,460 s each on 16 vCPUs (AMD EPYC, Intel Xeon).", "r²SCAN relaxation of the stack in our DFT code, 10 runs (402 atoms): 312 to 568 s each on 16 vCPUs (AMD EPYC, Intel Xeon)."]}